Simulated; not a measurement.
{"formula": "AlAs0.969N0.031", "space_group": "F-43m", "property": "random alloy", "of": {"alloy": "AlAs1-xNx", "x": 0.031}, "method": {"name": "r²SCAN on a special quasirandom cell of 130 atoms, at 0 K and without the entropy of mixing; the gap is HSE06's without spin–orbit coupling, self-consistent on one k-point, plus what a dense mesh adds in the end members, and with degenerate band edges averaged", "program": "The DFT code, and icet 4.0 for the arrangement", "known_error": "In our tests on 14 alloys of tetrahedral semiconductors, the gap (with spin–orbit coupling, where that was calculated) was on average 0.2 eV narrower than the measured one (mostly at low temperature)."}, "notes": ["In our tests two codes' mixing energies differed by up to 1.3 meV per atom, which here would be 0.09 eV in the interaction parameter.", "The cell holds only 2 N atoms, so it is a rough stand-in for a random alloy, above all for the bowing.", "The distances are means over each shared site's 4 nearest atoms.", "The formation energy is relative to fcc Al, black As (not its usual form) and N₂ molecules.", "Our list of phases has no other structure of this formula, so none was compared."], "values": {"band_gap_eV": 2.02, "band_gap_with_spin_orbit_eV": 1.93, "gap_type": "indirect", "valence_top_at": "Γ", "conduction_bottom_at": "X", "bowing_at_this_x_eV": 5.11, "bowing_with_spin_orbit_eV": 5.03, "end_members_gaps_in_this_structure_eV": {"AlAs": 2.09, "AlN": 4.55}, "mixing_energy_meV_per_atom": 29.4, "interaction_parameter_eV_per_shared_site": 1.975, "formation_energy_eV_per_atom": -0.627, "density_g_per_cm3": 3.72, "volume_Å3_per_atom": 22.35, "volume_above_vegards_law_percent": -0.2, "mean_nearest_neighbour_distances_Å": {"Al–As": 2.46, "Al–N": 2.01}}, "structure": {"cell": {"a": 5.633}, "sites": [["Al", "4a", 0, 0, 0], [{"As": 0.969, "N": 0.031}, "4c", 0.25, 0.25, 0.25]], "relaxed_in": "r²SCAN", "starting_structure": "one between the relaxed AlAs and AlN, both begun in the structure of AlAs, which is a measured one from the Crystallography Open Database"}, "ground_state": {"method": "r²SCAN", "program": "dft", "energy_above_hull_meV_per_atom": 29}, "notes_on_the_results": {"notes": ["The gap with spin–orbit coupling is HSE06's, less the 0.09 eV that the coupling takes from r²SCAN's gap in this cell.", "The structure is the supercell's average, in AlAs's symmetry, and the atoms lie up to 0.46 Å from its sites. A learned potential took the relaxation's first steps, and DFT finished it."]}, "run_times": {"this_property": ["r²SCAN single point, 6 runs (2 atoms): from 3 s (12×12×12 k-mesh) to 9 s (520 k-points) on 4 vCPUs, summing to 33 s.", "r²SCAN relaxation, 2 runs (2 atoms, 4 steps): 3 s (6×6×6 k-mesh) and 5 s (432 k-points) on 4 vCPUs.", "r²SCAN relaxation (130 atoms, 2×2×2 k-mesh, 4 steps): 2.5 min on 16 vCPUs (AMD EPYC).", "r²SCAN single point with band energies, 9 runs (2 atoms): from 3 s (6×6×6 k-mesh, bands at 12 k-points) to 5 s (65 k-points, bands at 2 k-points) on 4 vCPUs, summing to 34 s.", "r²SCAN single point with band energies (130 atoms, 1 k-point, bands at 4 k-points): 52 s on 16 vCPUs (AMD EPYC).", "The learned potential PET-MAD, first guess at the structure, which DFT may not use (2 atoms): 10 s on 4 vCPUs (Intel Xeon).", "The learned potential PET-MAD, relaxations of the shaken end members, with the choice of their supercell (130 atoms): 46 s on 4 vCPUs (Intel Xeon).", "HSE06 single point with band energies, 4 runs (2 atoms, bands at 2 k-points): from 5 s to 10 s (both of those: 65 k-points) on 16 vCPUs (AMD EPYC), summing to 30 s.", "icet and the learned potential PET-MAD, search for a special quasirandom structure, and its relaxation to start DFT from (130 atoms): 38 s on 4 vCPUs (Intel Xeon).", "r²SCAN+SOC single point with band energies, 2 runs (2 atoms, 65 k-points, bands at 2 k-points): 4 to 7 s each on 4 vCPUs (AMD EPYC).", "r²SCAN+SOC single point with band energies (130 atoms, 1 k-point, bands at 2 k-points): 3.9 min on 16 vCPUs (AMD EPYC).", "HSE06 single point with unfolded bands (130 atoms, 1 k-point, bands at 2 k-points): 72 min on 32 vCPUs (Intel Xeon).", "Together these used 41 vCPU-hours.", "Its runs, timed or not, include those on its pure end members."]}}